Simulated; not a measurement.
{"formula": "ScFe6In6", "space_group": "Immm", "property": "orbital make-up of the electronic states", "method": {"name": "r²SCAN, with Löwdin's projections of the states", "program": "our DFT code", "known_error": "In our tests on 61 crystals, our DFT code and VASP agreed within 0.05 eV on a centre and 1 point on a share nine times in ten, but another choice of orbitals often changes a share by 10 to 60% of itself, and typically moves a centre by 0.1 eV, or by 0.3 for an early metal's d and 0.7 for a metal's p."}, "notes": ["Our DFT code projects the states on free atoms' orbitals, made orthogonal by Löwdin's method, and our own script averages over energy, so counts and shares are approximate.", "A shell's centre is the mean energy of the middle 80% of its filled states, over all its element's atoms, and its marks are the means around their 10% and 90% points. Its count includes its share of the bonds, so a formally empty shell has one too.", "Energies are from the Fermi level, and states are counted down to −12 eV, or −17 for Sc 3d, In 5s and In 5p. A shell may have gaps between its marks, so its centre is a mean and needn't be a level. Weight in a distant band can pull a mark far out, and the centre too.", "Densities of states are of both spins, and are converged to about 5%, except beside narrow peaks and in dips. Those at the Fermi level are averaged over about 0.1 eV, so beside a steep edge they take in its tail.", "The rest of the states lies in shells that aren't named, such as most elements' outer s, or in no orbital, as between the atoms. Most metals' empty p shells aren't projected on, so their neighbours' counts and shares take in part of that weight.", "The d shell of Sc is wide enough to take in part of the neighbours' states, so its weight in the filled states and at the Fermi level can be too high.", "These states are calculated without spin–orbit coupling, which would split In 5p.", "The remaining notes are on the crystal's structure and ground state.", "r²SCAN puts the magnetic metals Cr, Fe and Co too low in energy beside many of their compounds, so one that has been made can seem unstable, most of all where that element is among its competing phases.", "r²SCAN can give a metal moments that are too large, or that the real one lacks, and can choose the wrong order."], "values": {"filled_shells": {"Sc 3d": {"electrons_per_atom": 2.0, "centre_eV": -1.6, "lower_mark_eV": -5.3, "upper_mark_eV": -0.2}, "Fe 3d": {"electrons_per_atom": 6.7, "centre_eV": -2.5, "lower_mark_eV": -4.1, "upper_mark_eV": -0.6}, "In 5s": {"electrons_per_atom": 1.2, "centre_eV": -5.85, "lower_mark_eV": -8.9, "upper_mark_eV": -2.0}, "In 5p": {"electrons_per_atom": 2.4, "centre_eV": -3.22, "lower_mark_eV": -7.3, "upper_mark_eV": -0.7}}, "states_at_the_fermi_level_per_eV_per_atom": 0.59, "mean_states_per_eV_per_atom_in_ranges_from_the_fermi_level": {"−1.5 to 0 eV": 0.86, "−0.3 to 0 eV": 0.7, "0 to 0.3 eV": 0.4, "0 to 1.5 eV": 0.56}, "shares_at_the_fermi_level_percent": {"Fe 3d": 62, "In 5p": 19, "Sc 3d": 11, "In 5s": 3, "the rest": 6}, "states_at_the_fermi_level_per_eV_per_atom_of_its_element": {"Sc 3d": 0.88, "Fe 3d": 0.79, "In 5s": 0.034, "In 5p": 0.24}}, "structure": {"cell": {"a": 5.28, "b": 9.117, "c": 9.284}, "sites": [["Sc", "2a", 0, 0, 0], ["Fe", "4j", 0.5, 0, 0.2424], ["Fe", "8k", 0.25, 0.25, 0.25], ["In", "4g", 0, 0.3384, 0], ["In", "4h", 0, 0.3264, 0.5], ["In", "4i", 0, 0, 0.3218]], "relaxed_in": "r²SCAN", "starting_structure": "a guess, made by putting other elements into another crystal's structure, and relaxing or resizing it with learned potentials"}, "ground_state": {"method": "r²SCAN", "program": "our DFT code", "energy_above_hull_meV_per_atom": 87, "magnetic_order": "ferromagnetic"}, "notes_on_the_results": {"notes": ["Within 1.5 eV of the Fermi level the density of states, per eV and atom and averaged over about 0.1 eV, is highest (1.08) at −0.65 eV. Within 1.5 eV of the Fermi level it is lowest (0.31) at +0.25 eV."]}, "run_times": {"this_property": ["Our DFT code, r²SCAN single point with density of states (13 atoms, 8×8×8 k-mesh, 14×14×14 k-mesh for the density of states, spin-polarised): 3.2 min on 16 vCPUs (Intel Xeon)."]}}